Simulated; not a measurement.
{"formula": "NaNpI4", "space_group": "C2/m", "property": "relaxed structure and formation energy", "method": {"name": "r²SCAN+rVV10", "program": "dft", "known_error": "On compounds of Pa to Cm in our tests, with or without rVV10, it missed over 50 measured formation enthalpies by 0.07 to 0.08 eV per atom and 147 volumes by 2.2% on average. Its competing phases and elements may have used any of our builds."}, "notes": ["A learned potential took the relaxation's first steps, and DFT finished it. No distortion of lower symmetry was looked for, except any that an order of spins or orbitals brings, so the crystal may be unstable against one.", "The values with spin–orbit coupling rest on a further run, with no atom moved and the spins started along c. All the others leave it out. With Pa to Cm we haven't tested the coupling's effect on the formation energy against measurement, and it can differ much between functionals and between programs.", "In our tests the cohesive energies of Th to Cm missed by up to 1 eV per atom.", "A label such as I1 counts that element's sites, in the structure's order.", "The formation energy is relative to bcc Na, α-Np and solid I₂.", "Our list of phases has no other structure of this formula, so none was compared.", "A partly filled 5f shell has several states in r²SCAN, and a calculation can end in one that is up to 0.1 eV per atom above the lowest, with another gap and another ranking of the magnetic orders.", "The moments on neptunium are the spins alone, without the orbital moment, which opposes the spin and is usually as large or larger. The real moments on neptunium, and their order, may be quite different, or they may vanish.", "Neptunium has no stable isotope, so this crystal is radioactive.", "With spin–orbit coupling a gap in r²SCAN+rVV10 is usually too narrow, so it needn't be nearer the real one than the gap without.", "r²SCAN+rVV10 can choose the wrong magnetic order, or give one to a crystal that really has none."], "caution": "Some of these results are doubtful; see the notes after them.", "structure": {"cell": {"a": 15.88, "b": 4.537, "c": 7.765, "beta": 118.83}, "sites": [["Na", "2a", 0, 0, 0], ["Np", "2d", 0, 0.5, 0.5], ["I", "4i", 0.1312, 0, 0.4734], ["I", "4i", 0.3752, 0, 0.0507]], "relaxed_in": "r²SCAN+rVV10", "before_relaxation": {"source": "a calculated one from the Alexandria database", "space_group": "C2/m", "cell": {"a": 17.052, "b": 4.591, "c": 8.022, "beta": 117.73}, "sites": [["Na", "2a", 0, 0, 0], ["Np", "2d", 0, 0.5, 0.5], ["I", "4i", 0.1195, 0, 0.4697], ["I", "4i", 0.3871, 0, 0.0698]]}}, "values": {"formation_energy_eV_per_atom": -1.398, "energy_above_hull_meV_per_atom": 43, "cohesive_energy_eV_per_atom": 3.38, "band_gap_eV": 1.62, "gap_is_direct": false, "least_direct_gap_eV": 1.76, "density_g_per_cm3": 5.2, "volume_Å3_per_atom": 40.84, "magnetic_order": "ferromagnetic", "kind_of_order_is_decided_in_this_method": false, "net_moment_μB_per_formula_unit": 4.0, "formation_energy_with_spin_orbit_eV_per_atom": -1.346, "band_gap_with_spin_orbit_eV": 1.31, "dimensions_of_bonding": 2, "is_polar": false, "nearest_neighbours_Å": {"Np–I": 3.07, "Na–I": 3.16}, "neighbours": {"Na": "6 I (4 at 3.16 and 2 at 3.24 Å) [NaI₆ octahedron]", "Np": "6 I (2 at 3.07 and 4 at 3.15 Å) [NpI₆ octahedron]", "I1": "2 Np at 3.15 Å and 1 Na at 3.24 Å", "I2": "1 Np at 3.07 Å and 2 Na at 3.16 Å"}, "lowest_mixture_of_other_formulas": [{"formula": "NpI3", "space_group": "Cmcm", "share_of_atoms": 0.667, "formation_energy_eV_per_atom": -1.425, "structure_is_from": "the Materials Project"}, {"formula": "NaI", "space_group": "Fm-3m", "share_of_atoms": 0.333, "formation_energy_eV_per_atom": -1.472, "structure_is_from": "the Materials Project"}], "energy_above_that_mixture_meV_per_atom": 43}, "notes_on_the_results": {"notes": ["The hull is built from a list of measured and predicted phases of these elements, in the same method. Most of those were relaxed by a learned potential and then loosely by DFT, which in a few left the potential's cell as it was. Where a further search of such a phase's structure and magnetic order ended lower and lowers the hull, that result counts.", "Through its 6 I, Na shares edges with 2 Na and 4 Np. Through its 6 I, Np shares edges with 4 Na and 2 Np.", "The strongest bonds, judged by their lengths, form layers, and the shortest contact between those is I–I at 4.25 Å.", "The magnetic order is undecided, since the lowest states are too close to rank with confidence.", "The band gap is indirect, from Γ to a point near k = (0, 0.44, 0). Both edges of the gap belong to the majority spin. The least direct gap within one spin lies at the zone-boundary point k = (1, 0, 0). r²SCAN puts the filled 5f levels of neptunium too high and the empty ones too low, so the real gap may be much wider than r²SCAN's, as it was by 1.5 to 2 eV in our tests of three dioxides. Here k is in the reciprocal axes of the conventional cell."]}, "run_times": {"relaxation_and_ground_state": ["The learned potential PET-OMat, first guess at the structure, which DFT may not use (6 atoms): 11 s on 4 vCPUs (AMD EPYC).", "r²SCAN+rVV10 single point, 14 runs (spin-polarised): from 51 s (6 atoms, 50 k-points, light settings) to 5.6 min (12 atoms, 24 k-points, light settings) on 4 vCPUs (Intel Xeon), summing to 24 min.", "r²SCAN+rVV10 single point, 10 runs (spin-polarised, light settings): from 14 s (12 atoms, 54 k-points) to 18 min (24 atoms, 18 k-points) on 16 vCPUs, summing to 65 min.", "r²SCAN+rVV10 relaxation, 4 runs (6 atoms, spin-polarised): from 2.5 min (45 k-points, 6 steps) to 4.6 min (36 k-points, 11 steps) on 16 vCPUs (Intel Xeon), summing to 13 min.", "r²SCAN+rVV10 relaxation, 2 runs (12 atoms, spin-polarised): 3.0 min (108 k-points, 2 steps) and 9.4 min (120 k-points, 5 steps) on 32 vCPUs (Intel Xeon).", "r²SCAN+rVV10 relaxation, with its SCF unconverged (12 atoms, 120 k-points, spin-polarised): 7.2 min on 16 vCPUs (Intel Xeon).", "r²SCAN+rVV10 single point with band energies, 3 runs (6 atoms, 240 k-points, spin-polarised): from 2.0 min (bands at 15 k-points) to 2.5 min (bands at 68 k-points) on 16 vCPUs (Intel Xeon), summing to 6.8 min.", "r²SCAN+rVV10 single point with band energies (6 atoms, 24 k-points, bands at 15 k-points, spin-polarised): 1.7 min on 4 vCPUs (Intel Xeon).", "r²SCAN+rVV10+SOC single point with band energies, 2 runs (6 atoms, 24 k-points): 82 s (bands at 15 k-points) and 4.2 min (with a search for the band edges over many further k-points) on 16 vCPUs (Intel Xeon).", "Together these used 35 vCPU-hours."]}}